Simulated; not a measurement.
{"formula": "Sr2VMoO6", "space_group": "Pmmm", "property": "band gap", "method": {"name": "HSE06, without phonons or spin–orbit coupling", "program": "our DFT code", "known_error": "In our tests on 44 magnetic insulators of 3d metals, HSE06 missed the measured gap, mostly an edge of absorption, by 0.7 eV on average, and was usually too wide."}, "notes": ["Whether the gap is direct is judged in the zone of the magnetic cell, which is twice as large as the crystal's primitive cell and folds its bands.", "An atomic sphere holds only a third to three quarters of a 4d or 5d ion's spin.", "The remaining notes are on the crystal's structure and ground state.", "In r²SCAN+U, our DFT code puts Mo₂O₃, of which our lists have no measured sample, 0.2 eV per Mo below a mixture of Mo and MoO₂, with the metal at its fitted energy. VASP, whose U acts on other orbitals, puts it 0.1 eV above. So the energy of a reaction in which trivalent Mo changes its valence is unsure by a few tenths of an eV per Mo, which can bear on the energy above the hull.", "The gap in r²SCAN+U may be too narrow, but a U on Mo or W can also open a gap in a crystal that is really a metal.", "r²SCAN+U can choose the wrong magnetic order, or give one to a crystal that really has none."], "caution": "Some of these results are doubtful; see the notes after them.", "structure": {"cell": {"a": 3.966, "b": 7.803, "c": 7.911}, "sites": [["Sr", "4u", 0, 0.2441, 0.2472], ["V", "1b", 0.5, 0, 0], ["V", "1h", 0.5, 0.5, 0.5], ["Mo", "1d", 0.5, 0, 0.5], ["Mo", "1f", 0.5, 0.5, 0], ["O", "1a", 0, 0, 0], ["O", "1c", 0, 0, 0.5], ["O", "1e", 0, 0.5, 0], ["O", "1g", 0, 0.5, 0.5], ["O", "2o", 0.5, 0.2376, 0], ["O", "2p", 0.5, 0.2423, 0.5], ["O", "2s", 0.5, 0, 0.2485], ["O", "2t", 0.5, 0.5, 0.2495]], "relaxed_in": "r²SCAN+U (U = 1 eV on V and 2.7 eV on Mo)", "starting_structure": "a calculated one from the Materials Project"}, "values": {"band_gap_eV": 0.63, "gap_type": "indirect, but nearly direct", "least_direct_gap_eV": 0.66, "sizes_of_the_largest_moments_within_atomic_spheres_μB": {"V": 1.4, "Mo": 0.88}}, "ground_state": {"method": "r²SCAN+U", "program": "our DFT code", "energy_above_hull_meV_per_atom": 25, "band_gap_eV": 0.07, "magnetic_order": "antiferromagnetic"}, "notes_on_the_results": {"notes": ["HSE06 can hold up moments and open a false gap in a compound of a 4d or 5d metal that is really a metal, as many ruthenates and molybdates are.", "The remaining notes are on the crystal's structure and ground state.", "Another structure of this formula, one built by analogy with a form of Sr₂MnMoO₆, in space group I4/m, lies 17 meV per atom below the crystal.", "The lowest calculated mixture of competing phases rests on the fitted energy of Mo, with which that metal's compounds are usually off by 0.1 eV for each of its atoms, and seldom by over 0.3. Alloys and other metal-rich compounds of Mo are left out in r²SCAN+U, and one of them might lower the mixture."]}, "run_times": {"this_property": ["Our DFT code, HSE06 single point with band energies, 3 runs (40 atoms, 3×3×3 k-mesh, bands at 7 k-points, spin-polarised): 1.7 to 2.5 min each on 32 vCPUs (AMD EPYC), summing to 6.6 min.", "Our DFT code, PBEsol+U single point, 2 runs (40 atoms, 8 k-points, spin-polarised): 18 to 29 s each on 4 vCPUs (AMD EPYC).", "Our DFT code, PBEsol+U search for the lowest filling of the orbitals (40 atoms, 8 k-points, spin-polarised, light settings): 3.6 min on 4 vCPUs (AMD EPYC).", "Together these used 3.8 vCPU-hours."]}}